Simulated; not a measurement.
{"material": "amorphous Si₈₆Ca₁₄ oxynitride with 59% N", "nominal_atomic_percent": {"Ca": 5.75, "N": 34.78, "O": 24.17, "Si": 35.3}, "how_its_cells_were_made": "The learned potential PET-MAD-S 1.6 cooled 6 melts of about 99 atoms (starting temperature 3700 to 4000 K) at 81 to 89 K/ps, with its pressure corrected to DFT's, to 45% of their starting temperature, and then to 300 K in a few ps. VASP, in r²SCAN+rVV10 without spin, then relaxed each glass's atoms and volume at 0 K. Springs kept the hot anions from pairing. So fast a quench leaves more disorder than a real glass has, and the composition may really crystallise or unmix.", "cell": "Number 6 of 6. One cell's values scatter about the glass's.", "atoms_in_the_cell": {"Ca": 6, "N": 36, "O": 24, "Si": 36}, "structure": {"method": "A learned potential's quench, last relaxed in r²SCAN+rVV10 by our DFT code.", "cubic_cell_side_angstrom": 10.961, "positions_angstrom": {"Ca": [[4.93, 8.27, 8.55], [0.13, 9.94, 2.64], [7.43, 10.42, 3.05], [7.3, 5.78, 8.12], [2.06, 1.95, 4.66], [0.76, 4.81, 1.09]], "N": [[6.03, 10.95, 1.21], [5.54, 2.79, 0.32], [7.0, 2.16, 2.51], [9.93, 5.82, 8.0], [1.18, 4.36, 8.82], [7.49, 3.81, 9.47], [5.51, 5.51, 10.16], [10.26, 4.06, 6.32], [7.34, 6.32, 3.48], [6.04, 10.23, 6.89], [1.01, 9.26, 6.55], [6.62, 5.02, 6.06], [9.9, 2.73, 8.92], [10.54, 0.43, 7.63], [4.11, 2.25, 3.03], [8.85, 9.91, 6.68], [7.75, 1.22, 8.09], [5.01, 6.44, 1.68], [9.61, 0.62, 2.04], [0.48, 6.69, 5.46], [8.85, 6.38, 5.4], [1.68, 10.61, 0.99], [4.05, 9.37, 10.71], [3.5, 4.47, 1.4], [5.08, 1.53, 6.91], [3.31, 1.79, 0.36], [8.04, 1.45, 10.84], [10.86, 2.52, 3.88], [3.81, 3.01, 8.9], [1.4, 1.61, 9.62], [7.3, 8.84, 4.74], [2.79, 8.31, 5.13], [2.21, 2.35, 7.0], [6.63, 9.11, 9.96], [5.33, 0.6, 9.52], [2.27, 6.94, 7.77]], "O": [[10.3, 0.3, 10.28], [10.81, 5.66, 2.85], [2.85, 6.32, 3.29], [1.39, 10.76, 4.27], [10.4, 8.55, 8.46], [4.89, 4.9, 3.95], [0.46, 6.62, 10.01], [3.46, 10.82, 5.71], [7.46, 7.53, 1.17], [1.07, 7.97, 3.08], [6.93, 7.82, 7.36], [9.44, 3.34, 1.72], [6.06, 2.84, 4.83], [4.1, 3.99, 6.26], [8.79, 9.6, 0.59], [8.44, 3.93, 4.08], [7.2, 4.7, 1.44], [5.69, 0.42, 4.34], [8.77, 7.29, 10.0], [8.96, 1.69, 5.69], [9.66, 8.03, 3.54], [0.8, 2.26, 1.3], [3.32, 8.89, 2.39], [2.86, 6.1, 10.37]], "Si": [[5.03, 0.2, 5.85], [10.13, 7.12, 9.13], [1.72, 1.2, 0.32], [10.82, 1.25, 9.06], [4.07, 5.47, 2.72], [2.12, 9.91, 5.4], [8.94, 0.65, 6.98], [7.68, 5.31, 4.84], [1.79, 6.03, 9.08], [9.15, 0.25, 0.45], [5.56, 10.18, 10.71], [8.02, 3.55, 2.45], [3.86, 2.67, 7.19], [4.44, 1.95, 10.05], [7.86, 8.44, 10.81], [8.25, 2.35, 9.34], [10.54, 4.13, 8.1], [6.67, 1.49, 0.91], [6.41, 4.2, 10.61], [2.08, 2.85, 8.62], [10.5, 9.69, 7.3], [7.31, 9.08, 6.42], [2.65, 7.91, 3.5], [9.8, 2.95, 5.07], [3.05, 9.69, 0.98], [6.7, 6.35, 1.92], [10.42, 2.08, 2.32], [1.68, 7.61, 6.36], [10.94, 6.93, 3.76], [5.39, 4.22, 5.35], [6.13, 0.65, 7.99], [5.62, 1.92, 3.6], [8.25, 7.59, 4.28], [10.18, 5.81, 6.24], [4.02, 2.83, 1.48], [4.23, 5.7, 0.24]]}}, "density": {"method": "The volume that VASP's r²SCAN+rVV10 gave after the learned potential's quench.", "known_error": "It was 4% from the measured density (root mean square) in 45 oxide glasses and dense films.", "g_per_cm3": 2.7}, "thermal_conductivity": {"method": "Calculated by the harmonic theory of Allen and Feldman, in r²SCAN+rVV10 without spin, by our plane-wave PAW DFT code. That relaxed the cell's atoms again at its volume, to 0.003 eV/Å, and found its force constants by perturbation theory, at 500 eV and Γ. They were interpolated to 4×4×4 wavevectors, with the long-ranged forces of the Born charges. A mode's diffusivity sums its couplings to the others by the heat flux, and we gave that sum's delta function a Gaussian's standard deviation of 1.5 meV, which is four spacings of the lower half of the modes. The modes have Bose–Einstein statistics, and the structure is frozen at every temperature. Anharmonicity, the long free paths of sound waves, any electrons' heat and a film's interfaces are left out.", "known_error": "It usually reads low, and it failed its check on films. For about 55 bulk oxide glasses at room temperature, it gave a median 0.8 of the measured value, and 0.65 to 1.1 for eight in ten. About a quarter of those were measured as diffusivities, which we multiplied by our own heat capacities. For 19 oxide and nitride films the median was 0.8 too, but that range was 0.5 to 1.6, and it predicted the changes between one laboratory's films no better than assuming none. In–Zn and In–Ga–Zn oxides read 0.45 to 0.75, and no oxide of Hf or Zr could be checked. Other temperatures are nearly unchecked, and the cold values can be much lower still, as Si₃N₄'s was at 100 K.", "at_300_k_w_per_m_k": 1.04, "along_x_y_and_z_at_300_k_w_per_m_k": [1.01, 1.06, 1.04], "by_temperature_w_per_m_k": {"100 K": 0.43, "150 K": 0.658, "200 K": 0.824, "250 K": 0.946, "300 K": 1.04, "400 K": 1.16, "500 K": 1.24, "600 K": 1.29}}, "dielectric_response": {"method": "Perturbation theory in r²SCAN+rVV10 by our DFT code, on a shifted 2×2×2 mesh, with the ions' part from the harmonic modes at Γ. One soft mode can dominate that part in a cell.", "known_error": "These weren't themselves checked against measurements. In 356 oxide cells both constants were a median 2% above those of a method in VASP, whose static constant erred by about 25% against measured oxides. That one was 1.6 to 1.8 times too high for five of nine films with much La or Zr, and only 0.4 to 0.6 of the four highest measured constants, those of Nb₂O₅, SrTa₂O₆, LaLuO₃ and a bismuth borate.", "electronic_dielectric_constant": 3.23, "static_dielectric_constant": 8.15, "mean_born_charges_e": {"Ca": 2.47, "N": -2.24, "O": -1.96, "Si": 3.13}}, "run_times": ["r²SCAN+rVV10 relaxation, perturbation theory with a field and Allen–Feldman sums in our DFT code (102 atoms): 399 s on 16 vCPUs (AMD EPYC)."]}